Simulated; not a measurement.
{"property": "migration barrier, by several methods", "host": "ZnO", "host_structure": "wurtzite", "defect": "interstitial N", "charge": 1, "unpaired_electrons": 2, "definition": "The highest point of the lowest path that was found on which the guest can travel without end in at least one direction, counted from the defect's lowest form (a form is a relaxed local minimum), at a fixed charge and spin. As for diffusion in equilibrium, the path needn't pass through that form, though a guest that starts there has to get out of it first. The guest may take a host atom's site while that atom stays beside it (within 3.3 Å for the lowest form, unless the path has a lower one, and about 4.7 Å on the way, or 0.3 Å more in the larger cell). It leaves out the energy to form the defect, and any trapping at others. That path is r²SCAN's, for travel in all three dimensions, to within about 0.05 eV. A rough first look in r²SCAN tried the charges +3, +1, −1 and −3. This one was taken as the lowest of those over part of the gap. It needn't be the stable one at a given Fermi level.", "in_every_method": "The structures are r²SCAN's, in fixed supercells on the host's r²SCAN lattice, and the other methods' values are at those. A method shares the doubts of those that it builds on. There is no zero-point, thermal or spin–orbit term, and the two functionals have no added dispersion term. The number of unpaired electrons is held. A charged cell has a uniform background, and no correction, which would nearly cancel in a barrier.", "check_against_measurements": "The only measured barriers of interstitials in oxides were of H, Li and He in TiO₂, SnO₂ and In₂O₃. The methods agreed far better with each other than with those. The search can miss a lower form or path, which no later method would mend, and a measured barrier can include trapping or be along a harder direction.", "methods": [{"method": "r²SCAN", "program": "dft", "how": "Plane-wave PAW DFT, on the host's r²SCAN lattice, with the supercell fixed and all atoms free. Forms were relaxed from many starts and joined by climbing-image elastic bands, in r²SCAN at 420 eV, in 96 sites with one mean-value k-point. The search then went on from its low forms and hops in 300 sites with one mean-value k-point. In all it took 99 relaxations and 61 bands in r²SCAN. r²SCAN's barrier is from single points on the deciding structures, at 520 eV with 2×2×2 k-points. Those runs were made earlier, and aren't among the times below.", "known_error": "It missed 5 measured barriers in oxides by 0.42 eV on average (at worst 1.16 too low).", "barrier_eV": 2.77}, {"method": "HSE06", "program": "dft", "how": "r²SCAN's value, plus the change from r²SCAN to HSE06 in self-consistent single points, in 96 sites at 520 eV with one mean-value k-point.", "known_error": "It missed 5 measured barriers in oxides by 0.44 eV on average (at worst 1.17 too low).", "barrier_eV": 3.21}, {"method": "RPA+ on r²SCAN's orbitals", "program": "dft", "how": "r²SCAN's value, plus the change from r²SCAN to exact exchange with random-phase correlation and a local short-range correction, evaluated once on r²SCAN's orbitals. That is for the whole cell of 96 sites at 500 eV, without the cores' correlation, at the one k-point (½, ½, 0).", "known_error": "It missed 5 measured barriers in oxides by 0.47 eV on average (at worst 1.16 too low). Another k-point moved its change by up to 0.24 eV in a test with a small gap, and by 0.03 or less in four others.", "barrier_eV": 2.71, "each_run_with_its_scf": ["41.7 minutes on 32 vCPUs, with 34 GiB", "43.5 minutes on 32 vCPUs, with 34 GiB"]}, {"method": "RPA+ on HSE06's orbitals", "program": "dft", "how": "HSE06's value, plus the change from HSE06 to exact exchange with random-phase correlation and a local short-range correction, evaluated once on HSE06's orbitals. That is for the whole cell of 96 sites at 500 eV, without the cores' correlation, at the one k-point (½, ½, 0).", "known_error": "It missed 5 measured barriers in oxides by 0.47 eV on average (at worst 1.16 too low). Other k-points moved its change by up to 0.05 eV in five hops in Si and Ge.", "barrier_eV": 2.8, "each_run_with_its_scf": ["79.0 minutes on 60 vCPUs, with 49 GiB", "33.5 minutes on 60 vCPUs, with 49 GiB"]}, {"method": "CCSD(T) embedded in RPA+", "program": "dft", "how": "The value in RPA+ on HSE06's orbitals, plus the change when coupled cluster with singles, doubles and perturbative triples replaces it for 40 electrons on and around 1 N, 2 O and 2 Zn, in the same cell and at the same k-point. It keeps about 8 to 11 virtual natural orbitals for each occupied one, with an MP2 correction for more. The rest of the crystal stays in RPA+.", "known_error": "It missed 5 measured barriers in oxides by 0.46 eV on average (at worst 1.13 too low). A larger region or more virtual orbitals moved it by up to 0.03 eV in five simple closed-shell hops.", "barrier_eV": 2.88, "each_run_with_its_scf_and_rpa": ["117.9 minutes on 60 vCPUs, with 51 GiB", "148.5 minutes on 60 vCPUs, with 51 GiB"]}], "warnings_in_those_runs": {"correlation_precision": "With these settings, the correlated method runs partly below double precision."}, "structures": {"about": "r²SCAN's places in the smaller cell, in Å, of the atoms near the change, at the minimum and then at the saddle, where like atoms are paired by nearness. The saddle needn't lie beside the minimum, so the arrows needn't show a single hop, and an atom's periodic image may be nearer to the guest than the place that is shown. A star marks CCSD(T)'s region.", "unit_cell_ang": [[3.235, 0.0, 0.0], [-1.618, 2.802, 0.0], [0.0, 0.0, 5.211]], "supercell_ang": [[0.0, 0.0, 10.422], [0.0, 11.207, 0.0], [-9.705, -5.603, 0.0]], "atoms": ["N* 0.00 0.00 0.00 → -1.20 -0.14 -0.72", "O* 0.89 0.51 -0.73 → 0.53 0.20 -0.34", "O* -2.91 0.24 -0.33 → -2.93 0.20 -0.34", "Zn* -1.51 1.29 0.46 → -1.20 1.41 0.50", "Zn* 0.37 -1.96 0.46 → 0.42 -1.74 0.32", "Zn 0.47 0.27 -2.79 → 0.42 0.25 -2.42", "Zn -2.82 0.24 -2.31 → -2.82 0.25 -2.42", "Zn -2.83 -1.63 0.30 → -2.82 -1.74 0.32", "O -1.25 -2.64 -0.33 → -1.20 -2.67 -0.30", "O -1.21 1.18 -2.97 → -1.20 1.22 -2.99", "Zn 2.40 1.39 0.41 → 2.13 1.23 0.34", "Zn -1.20 -2.57 -2.31 → -1.20 -2.57 -2.29", "O -1.24 1.19 2.38 → -1.20 1.18 2.37", "Zn 0.40 0.23 2.90 → 0.44 0.21 2.93", "O 0.41 -1.68 2.38 → 0.41 -1.64 2.28", "O 0.42 -1.64 -2.97 → 0.41 -1.64 -2.93", "O -2.81 -1.62 -2.91 → -2.82 -1.64 -2.93", "O -1.22 3.03 -0.32 → -1.20 3.09 -0.34", "O 2.01 -2.57 -0.32 → 2.04 -2.58 -0.34", "O 2.04 1.17 2.29 → 2.03 1.17 2.29"]}, "run_times": ["r²SCAN single point, in the DFT code, 2 runs (97 atoms): 16 to 17 s each on 16 vCPUs (AMD EPYC).", "HSE06 single point, in the DFT code, 2 runs (97 atoms): 118 to 139 s each on 16 vCPUs (AMD EPYC).", "RPA+ single point on r²SCAN's orbitals, in the DFT code, 2 runs (97 atoms): 2,501 to 2,609 s each on 32 vCPUs (AMD EPYC).", "RPA+ single point on HSE06's orbitals, in the DFT code, 2 runs (97 atoms): 2,011 to 4,743 s each on 60 vCPUs (AMD EPYC, Intel Xeon).", "CCSD(T) within RPA+ single point on HSE06's orbitals, in the DFT code, 2 runs (97 atoms): 7,074 to 8,910 s each on 60 vCPUs (Intel Xeon)."]}